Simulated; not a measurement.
{"formula": "TiVO4", "space_group": "Cmmm", "property": "effective masses", "method": {"name": "r²SCAN+U without spin–orbit coupling or phonons, as the bare bands' conductivity masses, averaged over each edge's carriers at 300 K", "program": "The DFT code and BoltzTraP2 26.3.1", "known_error": "We have no test on magnets, whose masses depend strongly on the functional and the U."}, "notes": ["A carrier's mass is the harmonic mean over directions.", "The distance to the next band is the least at one k-point, among the states within 0.1 eV of the edge.", "The moments are held in their order, which a real crystal may have lost at 300 K. Another order, even of nearly the same energy, can halve or double a heavy mass.", "Values are capped at 50 mₑ. A heavier mass is only rough, and the interpolation's noise can make it far too light.", "The magnetic cell is 4 times as large as the crystal's primitive cell. That folds the bands, so the next band can be the same one, brought from another wavevector.", "These masses can depend strongly on the U, and with the same U two codes differed by a quarter in one of our tests. Real carriers in such a crystal may hop as small polarons, which are left out.", "The remaining notes are on the crystal's structure and ground state.", "r²SCAN+U can choose the wrong magnetic order, or give one to a crystal that really has none.", "A U can give moments to a compound with one d electron that really has none, as it does the metal SrVO₃, and VO₂, whose ions really pair."], "caution": "Some of these results are doubtful; see the notes after them.", "values": {"electron_mass_mₑ": 1.5, "electron_masses_by_direction_mₑ": {"along a": 0.75, "along c": 1.5, "along b": "over 50"}, "electron_density_of_states_mass_mₑ": 4.1, "effective_density_of_conduction_states_at_300_K_per_cm3": 2.1e+20, "distance_to_the_next_conduction_band_of_its_spin_eV": 0.0, "hole_mass_mₑ": 2.8, "hole_masses_by_direction_mₑ": {"along c": 1.3, "along b": 3.6, "along a": "over 50"}, "hole_density_of_states_mass_mₑ": 6.7, "effective_density_of_valence_states_at_300_K_per_cm3": 4.4e+20, "distance_to_the_next_valence_band_of_its_spin_eV": 0.0}, "structure": {"cell": {"a": 6.364, "b": 6.409, "c": 2.981}, "sites": [["Ti", "2a", 0, 0, 0], ["V", "2c", 0.5, 0, 0.5], ["O", "4h", 0.2007, 0, 0.5], ["O", "4i", 0, 0.3048, 0]], "relaxed_in": "r²SCAN+U (U = 1.4 eV on Ti and 1 eV on V)", "starting_structure": "a calculated one from the Alexandria database"}, "ground_state": {"method": "r²SCAN+U", "program": "dft", "energy_above_hull_meV_per_atom": 25, "magnetic_order": "antiferromagnetic"}, "notes_on_the_results": {"notes": ["Electrons: 0.75 mₑ along a, 1.46 along c and 130 along b, with a harmonic mean of 1.48. Their density-of-states mass, with all bands and valleys, is 4.10 mₑ. At the edge's own wavevector, the next band of its spin lies 0.01 eV higher. Among the states within 0.1 eV of the edge, that vertical distance falls to zero.", "Holes: 1.31 mₑ along c, 3.60 along b and 54 along a, with a harmonic mean of 2.83. Their density-of-states mass, with all bands and valleys, is 6.72 mₑ. At the edge's own wavevector, the next band of its spin lies 0.06 eV lower. Among the states within 0.1 eV of the edge, that vertical distance falls to zero.", "The gap of these bands, 0.82 eV, is well under HSE06's, 2.26, but HSE06 can overstate the gaps of such compounds, so either may be the nearer.", "The remaining notes are on the crystal's structure and ground state.", "Another structure of this formula, one from Alexandria in space group C2/m, lies 20 meV per atom below the crystal."]}, "run_times": {"this_property": ["r²SCAN+U single point with band energies, 7 runs (24 atoms, 192 k-points, spin-polarised): from 19 s (bands at 2 k-points) to 75 s (bands at 320 k-points) on 16 vCPUs (AMD EPYC), summing to 5.3 min.", "BoltzTraP2, band interpolation and Boltzmann transport (24 atoms, 12 bands, 634 irreducible k-points): 24 s on 4 vCPUs (AMD EPYC).", "Together these used 87 vCPU-minutes."]}}